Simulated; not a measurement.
{"material": "P-6m2 WC(10-11) on P6₃/mmc PtSb(10-10)", "family": "joints between two conductors", "design": {"substrate": "PtSb", "film": "WC", "fit": 1}, "method": "One abrupt interface between two stoichiometric slabs in vacuum, at 0 K, with the film strained to the substrate. Indices are on the axes of each space group's standard setting. Each crystal was relaxed beforehand in r²SCAN+rVV10 in VASP. The learned potential PET-MAD ranked its faces and endings, and with D3 chose the arrangement, and but for magnetic metals and some other magnets set the film's thinning and inner displacements and each slab's far face, which DFT holds as they are. r²SCAN+rVV10 in our DFT code (PAW, 480 eV, dipole correction) relaxed up to 6 Å on each side of the interface, and the same atoms of each slab alone, for up to three pairs of endings. The values are those of the pair with the highest work of separation less the cost of its two cuts, which is the potential's less what the bare slabs gain in DFT.", "check_against_measurements": {"summary": "The works were compared with published values for 30 pairs. The 6 pairs of solid elements, whose values rest on estimated surface energies, were 0.27 J/m² off (root mean square), but the 24 of a metal on a carbide, nitride or boride, mostly measured as liquid drops and then raised by 28% (the median by which the solid metals' calculated surface energies exceed their liquids' measured surface tensions), were 1.3 J/m² too high on average, and their differences hardly beat predicting none (1.15 against 1.26 J/m²). The work functions of 41 faces, nearly all of elements, were 0.31 eV off, and 0.11 eV too low on average. Works between other compounds, and the distance, are unchecked. About a fifth of the library was added after this comparison: most of its magnets, ordered alloys and semimetals, every crystal of over 24 atoms, and those with Pr, Nd or a noble gas.", "properties": {"work of separation": {"bar": "missed, with an error in a change of 1.18 J/m², against a bar of 0.45 and 1.44 for predicting no change", "least_change_taken_as_resolved": "1.45 J/m²"}, "contact potential": {"bar": "missed, with an error in a change of 0.41 eV, against a bar of 0.30 and 0.82 for predicting no change", "least_change_taken_as_resolved": "0.45 eV"}}}, "warnings": ["Nothing tests how far the two crystals would react in time, or whether this interface could be grown. Other faces, endings or oxygen contents can give very different values."], "substrate": {"formula": "PtSb", "space_group": "P6_3/mmc", "lattice_lengths_A": [4.16, 4.16, 5.52], "face": "(10-10)", "cells_in_the_ending": 1, "outer_planes_before_relaxing": "Sb, Pt₂ at 1.2 Å, Sb at 2.4 Å", "on_the_relaxed_bare_face": "each element's outermost atom lies at a depth of 0.0 Å for Sb and 1.2 Å for Pt", "bare_work_function_eV": 4.64}, "film": {"formula": "WC", "space_group": "P-6m2", "lattice_lengths_A": [2.905, 2.905, 2.833], "face": "(10-11)", "cells_in_the_ending": 1, "outer_planes_before_relaxing": "W, C at 0.3 Å, W at 1.9 Å, C at 2.2 Å", "on_the_relaxed_bare_face": "each element's outermost atom lies at a depth of 0.0 Å for W and 0.2 Å for C", "note": "The lattice lengths are the unstrained crystal's, and the bare levels the strained film's.", "bare_work_function_eV": 4.23}, "fit": "4 cells of WC(10-11) on 2 of PtSb(10-10), with [11-2-3] along [1-210], in 45.9 Å² and 88 atoms; the film is strained by +2.8% and +1.5% in the plane and −1.0% along its normal", "values": {"work_of_separation_J_per_m2": 2.15, "shortest_distance_across_A": 2.26, "contact_potential_eV": -0.41}, "standard_errors": {}, "definitions": {"work_of_separation_J_per_m2": "The energy to part the interface into two relaxed slabs, with the film still strained.", "shortest_distance_across_A": "The shortest distance between an atom of the substrate and one of the film.", "contact_potential_eV": "The film's work function less the substrate's, on the bare faces that join."}, "search": ["the learned potential PET-MAD, with D3's dispersion, relaxed 32 placings, and has a work of separation of 2.31 J/m² for this one", "PtSb ends, before relaxing and in one cell of its face, in Sb, Pt₂ at 1.2 Å, Sb at 2.4 Å", "WC ends, before relaxing and in one cell of its face, in W, C at 0.3 Å, W at 1.9 Å, C at 2.2 Å"], "other_endings": [], "bonding": "shortest distance across 2.26 Å (C–Sb, the film's atom first); contacts within 1.17 times their covalent radii and 0.7 Å of both atoms' shortest: C–Sb 2.2 per nm² at 2.26 Å, W–Sb 6.5 per nm² at 2.68–2.77 Å, W–Pt 6.5 per nm² at 2.83–3.28 Å", "structure": {"cell_A": [[4.16, 0.0, 0.0], [0.0, 11.041, 0.0], [0.0, 0.0, 40.32]], "symbols": "Sb Pt Pt Sb Sb Pt Pt Sb Sb Pt Pt Sb Sb Pt Pt Sb Sb Pt Pt Sb Sb Pt Pt Sb Sb Pt Pt Sb Sb Pt Pt Sb C W C W C W C W C W C W C W C W C W C W C W C W C W C W C W C W C W C W C W C W C W C W C W C W C W C W C W C W", "substrate_atoms": 32, "positions_from_the_learned_potential_A": [[0.0, 1.38, 7.03], [2.07, 0.01, 8.25], [2.08, 2.75, 8.25], [4.16, 4.14, 9.29], [2.08, 1.38, 10.57], [4.16, 11.04, 11.73], [4.16, 2.76, 11.74], [2.08, 4.14, 12.92], [0.0, 1.38, 14.12], [2.1, 11.03, 15.31], [2.06, 2.75, 15.27], [4.14, 4.14, 16.48], [2.05, 1.32, 17.67], [0.12, 0.03, 19.01], [4.06, 2.71, 18.76], [1.98, 3.96, 19.76], [0.0, 6.9, 7.03], [2.07, 5.53, 8.25], [2.08, 8.27, 8.25], [4.16, 9.66, 9.29], [2.08, 6.9, 10.57], [4.16, 5.52, 11.73], [4.16, 8.28, 11.74], [2.08, 9.66, 12.92], [0.0, 6.9, 14.12], [2.06, 5.52, 15.36], [2.1, 8.27, 15.31], [0.02, 9.65, 16.51], [2.11, 6.88, 17.74], [4.09, 5.57, 18.96], [0.1, 8.27, 18.86], [2.2, 9.68, 19.94], [0.71, 6.53, 33.29], [3.95, 4.6, 33.0], [2.89, 5.77, 31.47], [0.81, 6.57, 31.19], [0.84, 5.0, 29.6], [2.94, 5.79, 29.3], [2.98, 4.23, 27.74], [0.9, 5.02, 27.43], [4.06, 6.22, 25.88], [3.03, 4.25, 25.56], [2.03, 5.43, 24.01], [4.1, 6.22, 23.69], [4.15, 4.68, 22.2], [3.15, 2.63, 21.88], [3.83, 9.29, 33.29], [2.91, 7.36, 33.0], [1.85, 8.53, 31.47], [3.93, 9.33, 31.19], [3.96, 7.76, 29.6], [1.9, 8.55, 29.3], [1.94, 6.99, 27.74], [4.02, 7.78, 27.43], [3.02, 8.98, 25.86], [1.99, 7.01, 25.56], [0.98, 8.22, 24.0], [3.06, 8.99, 23.66], [3.11, 7.43, 22.18], [2.06, 5.56, 21.9], [2.79, 1.01, 33.29], [1.87, 10.12, 33.0], [0.81, 0.25, 31.47], [2.89, 1.05, 31.19], [2.92, 10.52, 29.6], [0.86, 0.27, 29.3], [0.9, 9.75, 27.74], [2.98, 10.54, 27.43], [1.98, 0.7, 25.87], [0.95, 9.77, 25.55], [4.11, 10.96, 24.0], [2.03, 0.73, 23.67], [2.05, 10.2, 22.16], [0.98, 8.12, 21.86], [1.75, 3.77, 33.29], [0.83, 1.84, 33.0], [3.93, 3.01, 31.47], [1.85, 3.81, 31.19], [1.88, 2.24, 29.6], [3.98, 3.03, 29.3], [4.01, 1.47, 27.74], [1.94, 2.26, 27.43], [0.94, 3.46, 25.87], [4.07, 1.49, 25.56], [3.07, 2.7, 24.01], [0.99, 3.48, 23.66], [1.05, 1.91, 22.17], [4.12, 0.03, 21.85]], "relaxed_positions_A": [[0.0, 1.38, 7.03], [2.07, 0.01, 8.25], [2.08, 2.75, 8.25], [4.16, 4.14, 9.29], [2.08, 1.38, 10.57], [4.16, 11.04, 11.73], [4.16, 2.76, 11.74], [2.08, 4.14, 12.92], [0.0, 1.38, 14.12], [2.08, 11.04, 15.31], [2.08, 2.76, 15.3], [4.16, 4.17, 16.52], [2.06, 1.31, 17.69], [0.18, -0.01, 19.07], [4.07, 2.68, 18.77], [1.99, 3.95, 19.78], [0.0, 6.9, 7.03], [2.07, 5.53, 8.25], [2.08, 8.27, 8.25], [4.16, 9.66, 9.29], [2.08, 6.9, 10.57], [4.16, 5.52, 11.73], [4.16, 8.28, 11.74], [2.08, 9.66, 12.92], [0.0, 6.9, 14.12], [2.08, 5.52, 15.37], [2.1, 8.27, 15.32], [0.01, 9.65, 16.52], [2.16, 6.89, 17.77], [4.16, 5.58, 18.96], [0.15, 8.28, 18.88], [2.26, 9.68, 20.0], [0.68, 6.52, 33.3], [3.92, 4.59, 33.02], [2.86, 5.77, 31.49], [0.79, 6.56, 31.2], [0.81, 4.99, 29.61], [2.91, 5.78, 29.31], [2.95, 4.22, 27.75], [0.88, 5.01, 27.44], [4.03, 6.21, 25.89], [3.0, 4.24, 25.59], [2.01, 5.43, 24.03], [4.07, 6.22, 23.72], [4.12, 4.66, 22.22], [3.16, 2.64, 21.93], [3.8, 9.28, 33.3], [2.88, 7.35, 33.02], [1.82, 8.53, 31.49], [3.91, 9.32, 31.2], [3.93, 7.75, 29.61], [1.87, 8.54, 29.31], [1.91, 6.98, 27.75], [4.0, 7.77, 27.44], [2.99, 8.97, 25.88], [1.96, 7.01, 25.59], [0.96, 8.21, 24.01], [3.04, 8.99, 23.69], [3.06, 7.43, 22.22], [2.04, 5.54, 21.93], [2.76, 1.0, 33.3], [1.84, 10.11, 33.02], [0.78, 0.25, 31.49], [2.87, 1.04, 31.2], [2.89, 10.51, 29.61], [0.83, 0.26, 29.31], [0.87, 9.74, 27.75], [2.96, 10.53, 27.44], [1.96, 0.69, 25.88], [0.93, 9.76, 25.58], [4.1, 10.96, 24.01], [2.02, 0.71, 23.71], [2.04, 10.2, 22.19], [0.99, 8.13, 21.89], [1.72, 3.76, 33.3], [0.8, 1.83, 33.02], [3.9, 3.01, 31.49], [1.83, 3.8, 31.2], [1.85, 2.23, 29.61], [3.95, 3.02, 29.31], [3.99, 1.46, 27.75], [1.92, 2.25, 27.44], [0.91, 3.45, 25.89], [4.05, 1.48, 25.59], [3.07, 2.69, 24.03], [0.97, 3.47, 23.71], [1.05, 1.91, 22.21], [4.16, 0.04, 21.89]], "largest_force_eV_per_A": 0.022}, "run_times": ["structure search with the learned potential PET-MAD and D3 (88 atoms): 83 s on 16 vCPUs (Intel Xeon).", "r²SCAN+rVV10 relaxation of a slab in our DFT code, 3 runs (32 to 88 atoms): 47 to 198 s each on 16 vCPUs (AMD EPYC).", "r²SCAN+rVV10 single point of a slab in our DFT code, 3 runs (32 to 88 atoms): 58 to 214 s each on 16 vCPUs (AMD EPYC, Intel Xeon)."]}